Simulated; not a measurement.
{"formula": "Cs2AgTaS4", "space_group": "Fddd", "property": "band gap under pressure", "method": {"name": "r²SCAN+rVV10, from cells of slightly less and more volume with the shape and atoms relaxed, at 0 K", "program": "dft", "known_error": "In our tests of r²SCAN on nine mostly stiff crystals without moments, the gap's dE/d ln V was on average 1.0 eV from the measured one and its dE/dP 7 meV per GPa, though a soft crystal's error per GPa can be many times that."}, "notes": ["The slopes leave out spin–orbit coupling, which can change them.", "The remaining notes are on the crystal's structure and ground state.", "r²SCAN+rVV10 puts Cu's and Ag's filled d levels too high, so such a compound's gap is typically 0.6 to 1.1 eV too narrow, and can close."], "caution": "Some of these results are doubtful; see the notes after them.", "values": {"gap_slope_with_pressure_meV_per_GPa": -52.9, "gap_slope_with_log_volume_eV": 0.95, "least_direct_gap_slope_with_log_volume_eV": 0.02, "hydrostatic_bulk_modulus_GPa": 18.0}, "structure": {"origin_choice": 2, "cell": {"a": 5.954, "b": 14.031, "c": 24.372}, "sites": [["Cs", "16g", 0.125, 0.125, 0.4452], ["Ag", "8a", 0.125, 0.125, 0.125], ["Ta", "8b", 0.125, 0.125, 0.625], ["S", "32h", 0.0907, 0.2789, 0.9297]], "relaxed_in": "r²SCAN+rVV10", "starting_structure": "a measured one from the Crystallography Open Database"}, "ground_state": {"method": "r²SCAN+rVV10", "program": "dft", "energy_above_hull_meV_per_atom": 0, "band_gap_eV": 2.84, "band_gap_with_spin_orbit_eV": 2.8, "magnetic_order": "none"}, "notes_on_the_results": {"notes": ["With 2% less and more volume (steps of 0.02 in ln V), and the shape and atoms relaxed, the pressure changes by +0.38 and −0.34 GPa, which is a bulk modulus of 18.0 GPa. Each 1% of volume changes a by 0.15%, b by 0.42% and c by 0.44%.", "The r²SCAN+rVV10 gap changes by −20 meV when squeezed and by +18 meV when stretched, so dE/d ln V is 0.95 eV and dE/dP is −52.9 meV per GPa.", "The least direct gap changes by −1 meV when squeezed and by 0 meV when stretched, so its dE/d ln V is 0.02 eV and its dE/dP is −1.3 meV per GPa.", "A slope of under 1 eV in the volume is within the method's error, so even its sign is unsure."]}, "run_times": {"this_property": ["r²SCAN+rVV10 relaxation in a fixed cell, 6 runs (16 atoms, 80 k-points): from 11 s (1 step) to 28 s (4 steps) on 16 vCPUs (AMD EPYC), summing to 2.0 min.", "r²SCAN+rVV10 single point with band energies, 3 runs (16 atoms, 20 k-points): from 8 s (bands at 19 k-points) to 13 s (bands at 25 k-points) on 16 vCPUs (AMD EPYC), summing to 31 s.", "Together these used 41 vCPU-minutes."]}}